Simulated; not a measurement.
{"formula": "Fe3Al2Si4", "space_group": "Cmcm", "property": "relaxed structure and formation energy", "method": {"name": "r²SCAN", "program": "dft", "known_error": "On alloys and other crystals with few anions or none in our tests, it missed measured formation enthalpies by 0.05 eV per atom and volumes by 1.5% on average."}, "notes": ["A learned potential took the relaxation's first steps, and DFT finished it. No distortion of lower symmetry was looked for, except any that an order of spins or orbitals brings, so the crystal may be unstable against one.", "The hull is built from a list of measured and predicted phases of these elements, in the same method. Most of those were relaxed by a learned potential and then loosely by DFT, which in a few left the potential's cell as it was.", "In our tests the cohesive energies of 22 transition metals missed by 0.4 eV per atom on average, and a compound carries its elements' errors in proportion.", "The states at the Fermi level are averaged over about 0.1 eV.", "A label such as Fe1 counts that element's sites, in the structure's order.", "The formation energy is relative to ferromagnetic bcc Fe, fcc Al and diamond Si.", "Our list of phases has no other structure of this formula, so none was compared.", "r²SCAN puts the magnetic metals Cr, Fe and Co too low in energy beside many of their compounds, so one that has been made can seem unstable, most of all where that element is among its competing phases. In our tests, the formation energies of CoSb, Co₂P, Zr₂Co, HfCo₂, FeGe, FeSi and Cr₃Si lay about 0.1 to 0.2 eV per atom above measured ones, but those of Pt's alloys with Cr or Fe (CrPt₃, FePt, FePt₃ and Fe₃Pt) lay about as far below."], "structure": {"cell": {"a": 3.626, "b": 12.121, "c": 9.977}, "sites": [["Fe", "4c", 0, 0.1471, 0.25], ["Fe", "8f", 0, 0.35, 0.1258], ["Al", "8f", 0, 0.4425, 0.6097], ["Si", "4c", 0, 0.7585, 0.25], ["Si", "4c", 0, 0.9539, 0.25], ["Si", "8f", 0, 0.1809, 0.0134]], "relaxed_in": "r²SCAN", "before_relaxation": {"source": "a measured one from the Crystallography Open Database", "space_group": "Cmcm", "cell": {"a": 3.669, "b": 12.385, "c": 10.147}, "sites": [["Fe", "4c", 0, 0.1472, 0.25], ["Fe", "8f", 0, 0.351, 0.1254], ["Al", "8f", 0, 0.4425, 0.6086], ["Si", "4c", 0, 0.7604, 0.25], ["Si", "4c", 0, 0.9552, 0.25], ["Si", "8f", 0, 0.1809, 0.015]]}}, "values": {"formation_energy_eV_per_atom": -0.251, "energy_above_hull_meV_per_atom": 26, "cohesive_energy_eV_per_atom": 4.68, "band_gap_eV": 0.0, "states_at_fermi_level_per_eV_per_atom": 0.17, "unenhanced_sommerfeld_coefficient_mJ_per_K2_per_mol_of_atoms": 0.39, "density_g_per_cm3": 5.06, "volume_Å3_per_atom": 12.18, "magnetic_order": "none", "dimensions_of_bonding": 3, "is_polar": false, "nearest_neighbours_Å": {"Fe–Si": 2.26, "Fe–Al": 2.52}, "neighbours": {"Fe1": "5 Si (2 at 2.26, 1 at 2.34 and 2 at 2.40 Å), 4 Al at 2.53 Å and 2 Fe at 2.75 Å", "Fe2": "7 Si at 2.31 to 2.53 Å, 2 Fe at 2.48 and 2.75 Å and 2 Al at 2.52 and 2.60 Å", "Al": "4 Fe (1 at 2.52, 2 at 2.53 and 1 at 2.60 Å), 5 Si (2 at 2.54, 2 at 2.61 and 1 at 2.81 Å) and 2 Al at 2.60 and 2.80 Å", "Si1": "6 Fe (2 at 2.26 and 4 at 2.46 Å), 3 Si (1 at 2.37 and 2 at 2.73 Å) and 2 Al at 2.81 Å", "Si2": "5 Fe (1 at 2.34 and 4 at 2.53 Å), 1 Si at 2.37 Å and 4 Al at 2.61 Å", "Si3": "4 Fe (2 at 2.31, 1 at 2.34 and 1 at 2.40 Å), 3 Si (2 at 2.48 and 1 at 2.73 Å) and 2 Al at 2.54 Å"}, "lowest_mixture_of_other_formulas": [{"formula": "Fe3Al2Si3", "space_group": "P-1", "share_of_atoms": 0.418, "formation_energy_eV_per_atom": -0.291, "structure_is_from": "the Materials Project"}, {"formula": "FeSi2", "space_group": "Cmce", "share_of_atoms": 0.412, "formation_energy_eV_per_atom": -0.284, "structure_is_from": "the Materials Project"}, {"formula": "Fe3Al9Si", "space_group": "P6_3/mmc", "share_of_atoms": 0.17, "formation_energy_eV_per_atom": -0.227, "structure_is_by_analogy": true}], "energy_above_that_mixture_meV_per_atom": 26}, "measured": ["Measured at 293 K: a = 3.669 Å, b = 12.385 Å and c = 10.147 Å (Yanson et al., Acta Crystallographica C, 1996; COD 2005762). The relaxed volume is 4.9% smaller. In the measured cell, the relaxed fractional coordinates put every atom within 0.03 Å of its measured place.", "Measured: volume 12.81 Å³/atom (293 K, diffraction)."], "notes_on_the_results": {"notes": ["The relaxed crystal is itself among the listed phases, one from the Materials Project, and the Materials Project or the COD lists a sample in its space group.", "No lower state came from starting with parallel or opposed spins.", "Its electrons could fill whole bands, but these overlap the next by at least 1.62 eV."]}, "run_times": {"relaxation_and_ground_state": ["r²SCAN single point, 3 runs (18 atoms): from 13 s (180 k-points, light settings) to 71 s (81 k-points, spin-polarised) on 4 vCPUs (AMD EPYC), summing to 1.7 min.", "r²SCAN single point, 17 runs: from 14 s (18 atoms, 144 k-points, spin-polarised, light settings) to 3.0 min (18 atoms, 180 k-points, spin-polarised, light settings) on 16 vCPUs, summing to 18 min.", "r²SCAN relaxation, 5 runs (18 atoms, 180 k-points): from 26 s (7 steps) to 9.5 min (spin-polarised, 10 steps) on 16 vCPUs, summing to 22 min.", "r²SCAN single point with band energies (18 atoms, 192 k-points, bands at 187 k-points): 30 s on 16 vCPUs (AMD EPYC).", "Together these used 11 vCPU-hours."]}}